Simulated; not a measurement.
{"material": "amorphous Nb₅₉Ti₃₂Ge₉ oxide", "family": "optical oxide films and glasses", "design": {"base": "Nb", "second": "Ge", "second_percent": 9, "third": "Ti", "third_percent": 32, "fourth": null, "fourth_percent": 0}, "nominal_atomic_percent": {"Ge": 2.73, "Nb": 17.91, "O": 69.65, "Ti": 9.71}, "method": "One cell of this glass, which learned potentials quenched from the melt and DFT then relaxed. One cell's values scatter about the glass's. Springs kept the hot anions from pairing. So fast a quench leaves more disorder than a real glass has, and the composition may really crystallise or unmix. VASP then calculated the cells in r²SCAN+rVV10 at one k-point, without spin. A cell counts as relaxed if no force is over 0.15 eV/Å. A learned potential proposes how the ions follow a strain or a field, and directions in which it slides are pinned. That can leave one cell's modulus a fifth too high. The moduli are Voigt's averages, an upper bound. Neighbours are counted within 1.32 times the cation's usual distance to its three nearest anions, and their means are over the cations. The mean bond length averages each kind of bond's median. The formation energy is from the elements' crystals and molecules, whose runs had their own cutoff and k-meshes, with no correction. The electrons' responses are plain r²SCAN's. The spectrum is of independent electrons on a finer mesh, with the empty bands raised by HSE06's shift. Tauc's line is fitted where α is 30,000 to 200,000 per cm, and no gap is given where it ends well below the cells' lowest transitions. The index is at 633 nm, from ε∞ in a finite field, with that spectrum's dispersion.", "check_against_measurements": {"summary": "Against measurements on dense films and bulk glasses of oxides and oxynitrides, this method's mean error, and its root-mean-square error in a change, were: density 1% low and 5% (45 cases); Young's modulus 18% low and 21% (29 cases); index 1% high and 3% (34 cases); dielectric constant κ 3% low and 37% (76 cases); Tauc gap 13% low and 23% (31 cases, and 1 with no value). Over amorphous materials of all sorts, they were 1% high and 2% for 50 bond lengths, and 1% high and 13% for 53 coordination numbers. No formation energy or thermal conductivity was compared.", "properties": {"density": {"bar": "met", "least_change_taken_as_resolved": "12%"}, "Young's modulus": {"bar": "missed, with an error in a change of 21% (23% among films), against a bar of 11% and 64% for predicting no change", "least_change_taken_as_resolved": "26%"}, "refractive index": {"bar": "missed, with an error in a change of 4.1% among films, against a bar of 3.5% and 19% for predicting no change", "least_change_taken_as_resolved": "7%"}, "dielectric constant κ": {"bar": "missed, with an error in a change of 37% (45% among films), against a bar of 15% and 90% for predicting no change", "least_change_taken_as_resolved": "57%"}, "Tauc gap": {"bar": "missed, with an error in a change of 23%, against a bar of 9% and 39% for predicting no change", "least_change_taken_as_resolved": "26%"}, "mean bond length": {"bar": "missed, with an error in a change of 2.7% among films, against a bar of 2% and 22% for predicting no change", "least_change_taken_as_resolved": "4%"}, "mean coordination number": {"bar": "missed, with an error in a change of 13% (15% among films), against a bar of 10% and 69% for predicting no change", "least_change_taken_as_resolved": "17%"}}}, "atoms_in_the_cell": {"Ge": 3, "Nb": 18, "O": 71, "Ti": 10}, "density_g_per_cm3": 4.184, "youngs_modulus_gpa": 84.001, "mean_coordination": 5.452, "mean_bond_length_angstrom": 1.931, "formation_energy_ev_per_atom": -2.861, "bulk_modulus_gpa": 64.786, "shear_modulus_gpa": 32.713, "failures": [], "structure_from_the_learned_potential": {"cubic_cell_side_angstrom": 11.155, "positions_angstrom": {"Ge": [[2.219, 7.611, 5.72], [4.146, 8.491, 9.729], [3.356, 4.428, 3.574]], "Nb": [[4.486, 3.212, 6.468], [2.702, 0.197, 5.563], [8.421, 2.627, 10.683], [10.521, 0.47, 4.141], [5.3, 9.593, 1.766], [5.212, 2.336, 1.585], [2.523, 0.159, 1.878], [8.97, 10.676, 8.73], [7.917, 5.967, 2.471], [0.65, 5.96, 1.601], [1.367, 9.71, 8.057], [4.766, 6.468, 7.674], [0.435, 1.207, 10.35], [10.008, 5.162, 9.6], [0.915, 2.878, 2.343], [5.742, 1.538, 9.44], [6.386, 5.024, 10.55], [5.887, 9.976, 7.013]], "O": [[6.827, 6.779, 3.72], [6.597, 0.297, 6.041], [9.337, 6.457, 8.554], [11.084, 4.584, 2.561], [4.639, 4.629, 7.765], [3.845, 1.634, 5.451], [9.034, 2.793, 1.214], [1.097, 2.033, 8.837], [0.791, 6.643, 5.627], [5.96, 10.924, 8.707], [11.103, 9.943, 3.522], [4.776, 7.6, 2.345], [4.671, 0.239, 1.771], [0.855, 0.86, 2.502], [11.102, 4.902, 7.816], [3.744, 6.794, 9.649], [5.024, 9.057, 11.062], [6.7, 8.773, 5.67], [2.772, 10.863, 3.783], [9.697, 0.842, 10.618], [0.814, 7.663, 2.541], [2.062, 3.28, 3.775], [1.747, 9.285, 6.128], [11.057, 5.941, 10.957], [5.177, 8.462, 8.262], [2.502, 5.874, 3.129], [2.99, 1.979, 1.725], [2.997, 6.989, 7.156], [6.605, 1.845, 2.778], [6.415, 2.994, 6.259], [4.286, 4.473, 5.029], [4.571, 4.665, 10.944], [8.339, 9.86, 10.188], [5.502, 9.531, 3.666], [7.093, 9.893, 1.443], [6.268, 6.122, 9.111], [2.12, 4.594, 9.435], [10.502, 2.408, 3.394], [0.343, 8.048, 7.96], [5.365, 6.794, 6.008], [2.485, 3.472, 6.775], [8.697, 1.855, 4.818], [9.63, 6.711, 2.08], [2.407, 6.886, 0.746], [4.629, 1.734, 10.849], [6.542, 3.333, 0.706], [1.637, 0.065, 0.061], [0.841, 0.834, 5.234], [6.793, 3.226, 9.429], [4.601, 3.876, 2.466], [7.294, 1.05, 10.828], [9.887, 3.188, 9.502], [3.068, 9.407, 1.721], [6.818, 6.112, 0.94], [2.119, 0.142, 7.461], [9.516, 10.625, 5.464], [8.084, 4.274, 3.091], [8.182, 9.603, 7.484], [8.33, 1.216, 8.022], [9.023, 0.519, 2.453], [10.958, 10.613, 8.8], [4.609, 2.014, 8.06], [1.908, 4.493, 1.054], [9.405, 7.504, 6.049], [2.646, 9.322, 9.345], [9.882, 9.505, 1.091], [3.382, 7.876, 4.423], [8.788, 8.7, 3.701], [4.246, 10.176, 6.276], [0.518, 2.529, 0.42], [8.418, 4.778, 10.632]], "Ti": [[10.692, 6.742, 7.045], [5.427, 7.845, 4.332], [2.933, 5.385, 10.815], [10.253, 8.609, 2.608], [8.594, 10.741, 0.81], [2.943, 7.654, 2.4], [8.405, 2.318, 2.973], [8.588, 8.998, 5.479], [7.655, 1.688, 6.297], [1.382, 3.687, 8.082]]}}, "structure_relaxed_by_dft": {"cubic_cell_side_angstrom": 11.163, "positions_angstrom": {"Ge": [[2.217, 7.62, 5.724], [4.139, 8.496, 9.743], [3.363, 4.436, 3.571]], "Nb": [[4.501, 3.201, 6.465], [2.714, 0.172, 5.577], [8.439, 2.628, 10.67], [10.541, 0.493, 4.156], [5.306, 9.604, 1.781], [5.219, 2.334, 1.58], [2.525, 0.169, 1.877], [8.953, 10.682, 8.747], [7.931, 5.974, 2.488], [0.644, 5.97, 1.62], [1.353, 9.721, 8.06], [4.758, 6.467, 7.691], [0.427, 1.214, 10.35], [10.031, 5.177, 9.604], [0.92, 2.887, 2.33], [5.759, 1.53, 9.438], [6.39, 5.016, 10.569], [5.905, 9.965, 7.026]], "O": [[6.838, 6.792, 3.736], [6.607, 0.296, 6.053], [9.348, 6.472, 8.566], [11.088, 4.59, 2.579], [4.653, 4.626, 7.757], [3.84, 1.634, 5.461], [9.04, 2.799, 1.195], [1.13, 2.017, 8.845], [0.782, 6.651, 5.616], [6.01, 10.922, 8.708], [11.103, 9.962, 3.517], [4.785, 7.614, 2.345], [4.665, 0.248, 1.791], [0.849, 0.87, 2.513], [11.123, 4.926, 7.833], [3.741, 6.795, 9.66], [5.011, 9.09, 11.073], [6.71, 8.782, 5.668], [2.759, 10.89, 3.782], [9.696, 0.839, 10.616], [0.819, 7.676, 2.547], [2.069, 3.278, 3.767], [1.744, 9.302, 6.128], [11.083, 5.951, 10.974], [5.177, 8.47, 8.277], [2.5, 5.884, 3.13], [2.979, 1.988, 1.701], [2.988, 6.998, 7.175], [6.613, 1.854, 2.778], [6.434, 3.003, 6.261], [4.292, 4.477, 5.034], [4.563, 4.655, 10.948], [8.354, 9.841, 10.198], [5.501, 9.546, 3.676], [7.091, 9.913, 1.449], [6.259, 6.122, 9.135], [2.118, 4.592, 9.45], [10.494, 2.412, 3.393], [0.34, 8.059, 7.941], [5.351, 6.819, 6.021], [2.502, 3.477, 6.807], [8.707, 1.812, 4.805], [9.642, 6.714, 2.087], [2.416, 6.895, 0.754], [4.648, 1.715, 10.858], [6.553, 3.33, 0.692], [1.616, 0.073, 0.061], [0.852, 0.842, 5.241], [6.804, 3.218, 9.428], [4.609, 3.879, 2.462], [7.309, 1.039, 10.834], [9.948, 3.184, 9.526], [3.066, 9.422, 1.737], [6.837, 6.096, 0.955], [2.103, 0.149, 7.466], [9.537, 10.624, 5.476], [8.106, 4.279, 3.099], [8.183, 9.61, 7.487], [8.314, 1.236, 8.041], [9.027, 0.526, 2.429], [10.944, 10.634, 8.789], [4.618, 2.006, 8.064], [1.909, 4.491, 1.073], [9.4, 7.501, 6.047], [2.644, 9.338, 9.344], [9.885, 9.51, 1.094], [3.382, 7.897, 4.425], [8.782, 8.7, 3.693], [4.256, 10.174, 6.284], [0.506, 2.532, 0.427], [8.428, 4.777, 10.606]], "Ti": [[10.696, 6.741, 7.034], [5.434, 7.851, 4.348], [2.93, 5.382, 10.836], [10.261, 8.623, 2.614], [8.6, 10.754, 0.809], [2.948, 7.664, 2.398], [8.421, 2.32, 2.968], [8.604, 9.011, 5.475], [7.66, 1.687, 6.301], [1.377, 3.682, 8.096]]}}, "run_times": ["melt and quench on the learned potential PET-MAD-S 1.6 (with VASP's single points, to correct its pressure), 6 runs (99 to 102 atoms): 12,163 to 13,301 s each on 4 vCPUs (AMD EPYC).", "r²SCAN+rVV10 relaxation in VASP, 6 runs (99 to 102 atoms): 590 to 6,457 s each on 16 vCPUs (AMD EPYC).", "r²SCAN response to a field in VASP, 4 runs (99 to 102 atoms): 2,858 to 5,239 s each on 16 vCPUs (AMD EPYC).", "r²SCAN+rVV10 force constants in VASP, 4 runs (99 to 102 atoms): 1,284 to 1,842 s each on 16 vCPUs (AMD EPYC).", "r²SCAN+rVV10 elastic constants in VASP, 6 runs (99 to 102 atoms): 1,847 to 3,313 s each on 16 vCPUs (AMD EPYC).", "HSE06 levels in VASP, 4 runs (99 to 102 atoms): 208 to 607 s each on 16 vCPUs (AMD EPYC, Intel Xeon).", "r²SCAN optical spectrum in VASP, 4 runs (99 to 102 atoms): 857 to 1,585 s each on 16 vCPUs (AMD EPYC, Intel Xeon).", "r²SCAN response to a field in VASP (again, by damped steps, as the Born charges had missed their sum rule), 3 runs (99 to 102 atoms): 3,421 to 7,764 s each on 16 vCPUs (AMD EPYC, Intel Xeon)."]}